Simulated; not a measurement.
{"guest": "I", "face": "TiN(100)", "about": "I in place of Ti, from the face inwards. That bears on whether it gathers at the face of a growing film of TiN, or is buried in it.", "method": "Plane-wave PAW DFT in VASP 6.6.1, with its usual datasets at 450 eV. rev-vdW-DF2 made the structures, from the proposals of the learned potential PET-MAD. RPBE, BEEF-vdW and r²SCAN+rVV10 are single points on those, with all lengths scaled to each one's own lattice. The face is an ideal one, in a small cell with no other defect, and energies are electronic unless they say otherwise. The slab is Ti48N48, 10.6 Å thick with its lowest 32 atoms held, in a cell of 0.72 nm² by 24.1 Å. Its k-mesh is 3×3 for structures and 4×4 shifted for energies, which are extrapolated from a Gaussian smearing of 0.2 eV, and have a dipole correction. The slab's runs have no spin, and each state was tested for a magnet from one start in rev-vdW-DF2. Against rev-vdW-DF2's, lengths are +1.1% in RPBE, +0.6% in BEEF-vdW, +0.0% in r²SCAN+rVV10. The guest is counted from HI less ½ H2, in the gas, and the atom that it replaces from solid Ti, which needn't be in equilibrium with this compound.", "search": "One Ti atom was replaced in each of 3 of its planes. At each site, PET-MAD relaxed 32 starts up to 1.5 Å off the site, and DFT the lowest one or two that stayed within 2.4 Å of it and left the other atoms on theirs. Any structure in which whole planes of the film had slid was set aside, even if lower, since these values are for the unfaulted film. The guest may be lower between the atoms, on top of the face, or where a neighbour has filled the site, none of which is sought here, and nor is any barrier.", "known_errors": ["Our check against measurements, mostly quoted ones, had only lone atoms in pure metals, with no halogen and only two on a lattice site. It added the interstitials' zero-point energies. For the deepest H's energy against the enthalpy of solution in the bulk, in 14 cases (H), rev-vdW-DF2 was off by a mean 0.11 eV (24% of their mean size), and by 21% in the changes between them, which met our mark. The first figure is 42% in RPBE, 52% in BEEF-vdW and 23% in r²SCAN+rVV10. For the face's state against the deepest, beside the enthalpy of segregation, in 15 cases (C, S, Si and H), rev-vdW-DF2 was off by a mean 0.29 eV (23% of their mean size), and by 56% in the changes between them, which missed our mark. The first figure is 25% in RPBE, 25% in BEEF-vdW and 30% in r²SCAN+rVV10. Those on a lattice site were off by 0.70 eV (50%) and 0.75 eV (79%), against measurements that we had marked beforehand as weak.", "In random samples, the differences between a case's states and tops moved by a mean 0.01 eV (1% of their mean size) and at most 0.10 eV, in 174 cases, with two more k-points each way in rev-vdW-DF2. Lone atoms' formation energies then moved by a mean 0.01 eV (1% of their mean size) and at most 0.14 eV, in 171 cases. The Bader charges' grid wasn't tested.", "Our DFT code, a second code with its own datasets, differed on the energies between states and tops by a mean 0.02 eV (1% of their mean size) and at most 0.14 eV, in 122 cases, and in r²SCAN+rVV10 by a mean 0.02 eV (1% of their mean size) and at most 0.15 eV, in 122 cases. It didn't repeat the formation energies.", "On lattice sites, a larger slab moved those differences in rev-vdW-DF2 by a mean 0.11 eV (13% of their mean size) and at most 0.53 eV, in 18 cases, and the formation energies by a mean 0.09 eV (5% of their mean size) and at most 0.59 eV, in 20 cases.", "Between the atoms, a larger slab moved those differences in rev-vdW-DF2 by a mean 0.08 eV (4% of their mean size) and at most 0.37 eV, in 9 cases, and the formation energies by a mean 0.05 eV (4% of their mean size) and at most 0.20 eV, in 9 cases.", "With three times the starts, on the same potential, 1 of 119 states and 1 of 15 tops were new or over 0.05 eV lower."], "sites": [{"site_under_the_outermost_atoms_Å": 0.2, "outcome": "No minimum was found with the guest on that site. DFT's starts ended 2 with the guest over 2.4 Å from the site."}, {"site_under_the_outermost_atoms_Å": 2.2, "the_guest_lies": "in the site", "formation_energy_eV": {"rev-vdW-DF2": 12.25, "RPBE": 12.35, "BEEF-vdW": 12.1, "r²SCAN+rVV10": 12.91, "range": "0.81 eV, 7% of their mean size", "signs": "agree"}, "energy_over_that_at_4.2_Å_eV": {"rev-vdW-DF2": 0.81, "RPBE": 0.77, "BEEF-vdW": 0.8, "r²SCAN+rVV10": 0.91, "range": "0.14 eV, 17% of their mean size", "signs": "agree"}, "in_rev-vdW-DF2": {"move_off_the_site_Å": 0.62, "height_over_the_clean_face's_outermost_atoms_Å": -2.43, "nearest_neighbours_Å": {"N": [2.09, 2.14, 2.4, 2.4], "Ti": [2.58, 2.63, 2.63, 2.94, 2.94]}, "bader_charge_e": 0.69, "largest_move_of_a_film_atom_Å": 0.75, "it_and_its_neighbours_Å": "I 0.00 0.00 -2.43; N 0.00 -1.86 -1.46; N 0.00 0.69 -4.45; N -2.27 0.64 -1.99; N 2.27 0.64 -1.99; Ti 0.00 -1.63 -4.42; Ti -2.08 -1.58 -2.11; Ti 2.08 -1.58 -2.11; Ti -2.21 0.60 -4.27; Ti 2.21 0.60 -4.27"}}, {"site_under_the_outermost_atoms_Å": 4.2, "the_guest_lies": "in the site", "formation_energy_eV": {"rev-vdW-DF2": 11.44, "RPBE": 11.58, "BEEF-vdW": 11.3, "r²SCAN+rVV10": 11.99, "range": "0.69 eV, 6% of their mean size", "signs": "agree"}, "in_rev-vdW-DF2": {"move_off_the_site_Å": 0.47, "height_over_the_clean_face's_outermost_atoms_Å": -3.78, "nearest_neighbours_Å": {"N": [2.33, 2.33, 2.33, 2.33, 2.36, 2.68], "Ti": [2.63, 2.63, 2.63, 2.63]}, "bader_charge_e": 0.45, "largest_move_of_a_film_atom_Å": 0.73, "it_and_its_neighbours_Å": "I 0.00 0.00 -3.78; N 0.00 2.27 -4.33; N -2.27 0.00 -4.33; N 2.27 0.00 -4.33; N 0.00 -2.27 -4.33; N 0.00 0.00 -1.41; Ti 0.00 2.01 -2.08; Ti -2.01 0.00 -2.08; Ti 2.01 0.00 -2.08; Ti 0.00 -2.01 -2.08; N 0.00 0.00 -6.46"}}], "doubts": ["Some of these results are doubtful; see the notes after them."], "notes_on_the_results": {"doubts": ["The state at 2.2 Å may be a magnet, as its test with spin gave no usable energy.", "The state at 2.2 Å isn't the lowest that was found. A structure with the guest over 2.4 Å from the site lies 10.84 eV lower, in rev-vdW-DF2 on the structures' mesh, and such structures weren't sought for themselves."]}, "run_times": ["rev-vdW-DF2 single points on a crystal at several volumes in VASP, 2 runs (2 atoms): 486 to 539 s each on 16 vCPUs (AMD EPYC).", "RPBE single points on a crystal at several volumes in VASP, 2 runs (2 atoms): 38 to 63 s each on 16 vCPUs (AMD EPYC).", "BEEF-vdW single points on a crystal at several volumes in VASP, 2 runs (2 atoms): 399 to 542 s each on 16 vCPUs (AMD EPYC).", "r²SCAN+rVV10 single points on a crystal at several volumes in VASP, 2 runs (2 atoms): 128 to 160 s each on 16 vCPUs (AMD EPYC).", "a search with the learned potential PET-MAD, 4 runs (96 atoms): 50 to 264 s each on 16 vCPUs (AMD EPYC).", "rev-vdW-DF2 relaxation of a slab in VASP, with the learned potential PET-MAD choosing the steps, 8 runs (96 atoms): 1,384 to 12,437 s each on 16 vCPUs (AMD EPYC, Intel Xeon).", "rev-vdW-DF2 single point on a slab in VASP, with Bader's charges by critic2, 3 runs (96 atoms): 1,274 to 1,540 s each on 16 vCPUs (AMD EPYC, Intel Xeon).", "RPBE, BEEF-vdW and r²SCAN+rVV10 single points on a slab in VASP, 3 runs (96 atoms): 6,830 to 7,150 s each on 16 vCPUs (AMD EPYC).", "rev-vdW-DF2 test for spin in VASP, 3 runs (96 atoms): 11,516 to 24,626 s each on 16 vCPUs (AMD EPYC, Intel Xeon).", "rev-vdW-DF2 relaxation of a molecule, and its single points in four functionals, in VASP, 2 runs (2 atoms): 132 to 291 s each on 16 vCPUs (AMD EPYC, Intel Xeon)."]}